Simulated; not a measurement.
{"formula": "Rb3HgPd2F9", "space_group": "P-3m1", "property": "refractive index and optical absorption", "method": {"name": "r²SCAN by independent particles, moved to HSE06's gap, without excitons, local fields, phonons or spin–orbit coupling", "program": "dft", "known_error": "We have no test on magnets, and in our tests on 54 other crystals with direct gaps over 1.2 eV, it missed the refractive index measured below the gap by 3% on average."}, "notes": ["Spin–orbit coupling, which is left out, may change the gap and this spectrum.", "The onsets share the error of HSE06's gap. In our one test on a magnet of a 4d or 5d metal HSE06's gap was about 2 eV wider than the measured one, and in 44 magnetic insulators of 3d metals it missed by 0.7 eV on average.", "The remaining notes are on the crystal's structure and ground state.", "r²SCAN can choose the wrong magnetic order, or give one to a crystal that really has none."], "caution": "Some of these results are doubtful; see the notes after them.", "values": {"refractive_index_at_long_wavelengths": 1.79, "electronic_permittivity": 3.2, "refractive_index_at_589_nm": 1.88, "refractive_index_at_589_nm_by_polarisation": {"across c": 1.87, "along c": 1.9}, "birefringence_at_long_wavelengths": 0.021, "birefringence_at_589_nm": 0.03, "abbe_number": 9.3, "onset_of_direct_absorption_at_1_per_μm_eV": 3.31, "onset_above_band_gap_eV": 0.07, "onset_of_direct_absorption_at_10_per_μm_eV": 3.46, "direct_absorption_at_589_nm_per_μm": 0, "efficiency_of_an_ideal_solar_cell_0.5_μm_thick_by_direct_absorption_percent": 2.2}, "structure": {"cell": {"a": 6.19, "c": 7.604}, "sites": [["Rb", "1a", 0, 0, 0], ["Rb", "2d", "1/3", "2/3", 0.3307], ["Hg", "1b", 0, 0, 0.5], ["Pd", "2d", "1/3", "2/3", 0.8422], ["F", "3e", 0.5, 0, 0], ["F", "6i", 0.1711, 0.8289, 0.6759]], "relaxed_in": "r²SCAN", "starting_structure": "a calculated one from the Alexandria database"}, "ground_state": {"method": "r²SCAN", "program": "dft", "energy_above_hull_meV_per_atom": 13, "magnetic_order": "antiferromagnetic"}, "notes_on_the_results": {"notes": ["Every transition is moved up by 1.64 eV, which makes the least direct gap 3.25 eV, as in HSE06. That is also its band gap, to within 0.02 eV.", "The transition across r²SCAN's least direct gap, at L, is weak: its Kane energy 2|p|²/m is 0.05 eV, as a mean over polarisations (0.07 across c and 0.00 along c). No transition at that point up to 3.0 eV higher has a mean Kane energy of 1 eV.", "The polarisations' onsets lie close together: their spread, from where one reaches 1 per μm to where all do, is 0.06 eV.", "Up to 10 eV, the mean ε₂, smoothed by 0.1 eV, has peaks of 7.0 at 4.0 eV, 1.7 at 5.7 eV and 1.2 at 8.0 eV.", "The shift exceeds the gap that it corrects, so the strength of the absorption near the edge is uncertain. Where that absorption is strong, the index is uncertain too, even at long wavelengths. In a magnet one shift for all transitions is crude, and those within an ion's own shell, which colour many such crystals, are missing. If p, d or f levels of Hg form a band edge, spin–orbit coupling mixes them, which can brighten a weak or forbidden transition, though not one that parity forbids.", "The remaining notes are on the crystal's structure and ground state.", "Without a U, the gap in r²SCAN of a compound with moments on an open d shell can be several times too narrow."]}, "run_times": {"this_property": ["HSE06 single point with band energies (15 atoms, 36 k-points, bands at 3 k-points, spin-polarised): 1.9 min on 16 vCPUs (Intel Xeon).", "r²SCAN single point with independent-particle optics (15 atoms, 144 k-points, 135 bands, k·p interpolation between the k-points, spin-polarised): 2.9 min on 4 vCPUs (Intel Xeon).", "r²SCAN single point with independent-particle optics (15 atoms, 144 k-points, 1 k-point for the optics, 33 empty bands, spin-polarised): 1.8 min on 4 vCPUs (Intel Xeon).", "Together these used 49 vCPU-minutes."]}}